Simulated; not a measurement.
{"series": "A radical breaks one of a surface atom's bonds (the etchant: H; the surface: Si(110), with one H on each top Si atom; the site: 1; the atom's end groups: H₂; the atom's bonds to the solid: 2; the atom that the radical attacks: the reacting one; the earlier steps: 1 × H₂; the kind of bond: one to the solid)", "what_changes": "the bond", "about": "These values are gathered from the members' own records, and the series may have further members that aren't given here. A pair of members is compared in the methods that have both. The methods disagree on it if two put it in opposite orders, each by more than any stated margin, and it's otherwise too close to tell if one is within that margin. Signs are counted likewise. A percentage is null where the mean size is within the margin. Agreement between methods doesn't show that they're right.", "quantities": [{"quantity": "the largest rise on the whole way from the reactants to the products, any desorption included, in eV", "methods_and_checks": [{"for": ["to *Si (a back bond)"], "about": "Plane-wave PAW DFT on slabs in VASP 6.6.1, with no zero-point terms. A learned potential proposed the structures, r²SCAN+rVV10 converged them, and any other method is a single point on those. For five abstractions of H from silanes and germane by H or Br atoms in the gas, whose measured activation energies are 0.03 to 0.22 eV, r²SCAN+rVV10 and HSE06-D3(BJ) gave no barrier, and CCSD(T) on r²SCAN+rVV10's paths was 67% too low, so all missed our mark. The highest step of one atom's removal didn't predict the measured activation energies of eight whole etches of Si and SiO₂, and missed our mark. Three of those, all by halogens or their atoms, had a stage for which no path to a stable product was found, and the other five were off by 0.8 eV on average (about 80%). These checks, and any counts of repeated searches, are from calculations in our DFT code, another code. The quickest 26 of 28 steps that were searched afresh in both codes had the same sort of outcome, though in one a search found only a part of the path. Their r²SCAN+rVV10 barriers and other energies differed by a mean 0.018 eV (under 2%), and by at most 0.05 eV but for two reaction energies (0.13 and 0.28 eV), whose searches probably found different products. The other 2 weren't compared. RPBE has no dispersion term, so can put a state that dispersion binds, as it does a large adsorbed molecule, far too high. The methods' agreement is therefore also counted without it."}, {"for": ["to *SiH (a chain bond)"], "about": "Plane-wave PAW DFT on slabs in VASP 6.6.1, with no zero-point terms. A learned potential proposed the structures, r²SCAN+rVV10 converged them, and any other method is a single point on those. For five abstractions of H from silanes and germane by H or Br atoms in the gas, whose measured activation energies are 0.03 to 0.22 eV, r²SCAN+rVV10 and HSE06-D3(BJ) gave no barrier, and CCSD(T) on r²SCAN+rVV10's paths was 67% too low, so all missed our mark. The highest step of one atom's removal didn't predict the measured activation energies of eight whole etches of Si and SiO₂, and missed our mark. Three of those, all by halogens or their atoms, had a stage for which no path to a stable product was found, and the other five were off by 0.8 eV on average (about 80%). These checks, and any counts of repeated searches, are from calculations in our DFT code, another code. The quickest 26 of 28 steps that were searched afresh in both codes had the same sort of outcome, though in one a search found only a part of the path. Their r²SCAN+rVV10 barriers and other energies differed by a mean 0.018 eV (under 2%), and by at most 0.05 eV but for two reaction energies (0.13 and 0.28 eV), whose searches probably found different products. The other 2 weren't compared. RPBE has no dispersion term, so can put a state that dispersion binds, as it does a large adsorbed molecule, far too high. The methods' agreement is therefore also counted without it. A value “on a cluster” is a hybrid's on the slab, corrected to the named method on a cluster that is cut from it, and so isn't independent of that hybrid's."}], "members": [{"member": "to *Si (a back bond)", "note": "No saddle was found. Its own record lists a doubt. A search for the etchant's first reaction there has a record of its own. Earlier steps pressed their atoms into a tight place, and the value includes the relief of any strain there. Its path was found by leading the etchant in along one line, and a free one may react elsewhere first.", "r²SCAN+rVV10": 0.0}, {"member": "to *SiH (a chain bond)", "note": "No saddle was found. Its own record lists a doubt. Earlier steps pressed their atoms into a tight place, and the value includes the relief of any strain there. Its path was found by leading the etchant in along one line, and a free one may react elsewhere first.", "r²SCAN+rVV10": 0.0}]}, {"quantity": "the reaction energy, in eV", "methods_and_checks": [{"for": ["to *Si (a back bond)"], "about": "Plane-wave PAW DFT on slabs in VASP 6.6.1, with no zero-point terms. A learned potential proposed the structures, r²SCAN+rVV10 converged them, and any other method is a single point on those. For five abstractions of H from silanes and germane by H or Br atoms in the gas, whose measured activation energies are 0.03 to 0.22 eV, r²SCAN+rVV10 and HSE06-D3(BJ) gave no barrier, and CCSD(T) on r²SCAN+rVV10's paths was 67% too low, so all missed our mark. The highest step of one atom's removal didn't predict the measured activation energies of eight whole etches of Si and SiO₂, and missed our mark. Three of those, all by halogens or their atoms, had a stage for which no path to a stable product was found, and the other five were off by 0.8 eV on average (about 80%). These checks, and any counts of repeated searches, are from calculations in our DFT code, another code. The quickest 26 of 28 steps that were searched afresh in both codes had the same sort of outcome, though in one a search found only a part of the path. Their r²SCAN+rVV10 barriers and other energies differed by a mean 0.018 eV (under 2%), and by at most 0.05 eV but for two reaction energies (0.13 and 0.28 eV), whose searches probably found different products. The other 2 weren't compared. RPBE has no dispersion term, so can put a state that dispersion binds, as it does a large adsorbed molecule, far too high. The methods' agreement is therefore also counted without it."}, {"for": ["to *SiH (a chain bond)"], "about": "Plane-wave PAW DFT on slabs in VASP 6.6.1, with no zero-point terms. A learned potential proposed the structures, r²SCAN+rVV10 converged them, and any other method is a single point on those. For five abstractions of H from silanes and germane by H or Br atoms in the gas, whose measured activation energies are 0.03 to 0.22 eV, r²SCAN+rVV10 and HSE06-D3(BJ) gave no barrier, and CCSD(T) on r²SCAN+rVV10's paths was 67% too low, so all missed our mark. The highest step of one atom's removal didn't predict the measured activation energies of eight whole etches of Si and SiO₂, and missed our mark. Three of those, all by halogens or their atoms, had a stage for which no path to a stable product was found, and the other five were off by 0.8 eV on average (about 80%). These checks, and any counts of repeated searches, are from calculations in our DFT code, another code. The quickest 26 of 28 steps that were searched afresh in both codes had the same sort of outcome, though in one a search found only a part of the path. Their r²SCAN+rVV10 barriers and other energies differed by a mean 0.018 eV (under 2%), and by at most 0.05 eV but for two reaction energies (0.13 and 0.28 eV), whose searches probably found different products. The other 2 weren't compared. RPBE has no dispersion term, so can put a state that dispersion binds, as it does a large adsorbed molecule, far too high. The methods' agreement is therefore also counted without it. A value “on a cluster” is a hybrid's on the slab, corrected to the named method on a cluster that is cut from it, and so isn't independent of that hybrid's."}], "members": [{"member": "to *Si (a back bond)", "note": "Its own record lists a doubt. A search for the etchant's first reaction there has a record of its own. Earlier steps pressed their atoms into a tight place, and the value includes the relief of any strain there.", "r²SCAN+rVV10": -1.49, "HSE06-D3(BJ)": -1.37, "rev-vdW-DF2": -1.56, "RPBE": -1.58}, {"member": "to *SiH (a chain bond)", "note": "Its own record lists a doubt. Earlier steps pressed their atoms into a tight place, and the value includes the relief of any strain there.", "r²SCAN+rVV10": -0.95, "CCSD(T) on a cluster": -0.95, "HSE06-D3(BJ)": -0.93, "rev-vdW-DF2": -1.02, "RPBE": -0.72, "ωB97M-V on a cluster": -0.98}], "agreement": {"margin": 0.03, "all methods but RPBE and CCSD(T) on a cluster and ωB97M-V on a cluster": {"on_each_member's_sign": {"agree": 2, "disagree": 0}, "on_each_pair's_order": {"agree": 1, "disagree": 0}}, "all methods": {"on_each_member's_sign": {"agree": 2, "disagree": 0}, "on_each_pair's_order": {"agree": 1, "disagree": 0}}, "HSE06-D3(BJ) against r²SCAN+rVV10": {"on_each_member's_sign": {"agree": 2, "disagree": 0}, "on_each_pair's_order": {"agree": 1, "disagree": 0}, "mean_difference": 0.07, "mean_absolute_difference_as_percent_of_the_mean_size": 5.7, "mean_absolute_difference_in_changes_between_members_as_percent_of_their_mean_size": 18.5}, "rev-vdW-DF2 against r²SCAN+rVV10": {"on_each_member's_sign": {"agree": 2, "disagree": 0}, "on_each_pair's_order": {"agree": 1, "disagree": 0}, "mean_difference": -0.07, "mean_absolute_difference_as_percent_of_the_mean_size": 5.7, "mean_absolute_difference_in_changes_between_members_as_percent_of_their_mean_size": 0.0}, "RPBE against r²SCAN+rVV10": {"on_each_member's_sign": {"agree": 2, "disagree": 0}, "on_each_pair's_order": {"agree": 1, "disagree": 0}, "mean_difference": 0.07, "mean_absolute_difference_as_percent_of_the_mean_size": 13.1, "mean_absolute_difference_in_changes_between_members_as_percent_of_their_mean_size": 59.3}}}]}